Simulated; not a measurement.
{"formula": "Sr2Ca(BO3)2", "space_group": "R-3m", "property": "point defect", "of": {"defect": "N on O's site"}, "method": {"name": "r²SCAN supercell at one k-point, searched from several starting structures in PBEsol, corrected for its size, and set against HSE06's band edges", "program": "VASP 6.6.1, with our DFT code for the band edges and the permittivity, and pydefect 0.10.1 for the correction", "known_error": "Twenty-four acceptors' levels were 0.26 eV from measured ones on average, and mostly too deep; formation energies were 0.5 eV off for Schottky and Frenkel pairs, nearly all in halides, and a like calculation of neutral oxygen vacancies was 0.8 eV off."}, "notes": ["Charges from +1 to −1 were calculated, in a supercell of 66 atoms whose images lie 10.0 Å apart. There, at one mean-value k-point, away from Γ, VASP relaxed nine defect structures with PBEsol, and then, with r²SCAN, the best at each charge that the defect held. A relaxation stops, often at its first step in the second functional, once it is predicted to gain under 4 meV more in the first or 8 meV in the second, and that gain is counted. One that runs out of steps may have up to 50 meV left. The size correction (after Kumagai and Oba) uses a static permittivity of 8.8 to 12.8 by axis.", "The remaining notes are on the crystal's structure and ground state.", "The gap in r²SCAN is typically 20 to 30% too narrow, by our tests."], "caution": "Some of these results are doubtful; see the notes after them.", "structure": {"cell": {"a": 5.293, "c": 17.506}, "sites": [["Sr", "6c", 0, 0, 0.2103], ["Ca", "3a", 0, 0, 0], ["B", "6c", 0, 0, 0.4224], ["O", "18h", 0.1504, 0.8496, 0.5773]], "relaxed_in": "r²SCAN", "starting_structure": "a calculated one from the Open Quantum Materials Database"}, "values": {"host_band_gap_eV": 5.22, "stable_charges": [1, 0, -1], "transition_levels": [{"charges": "+1/0", "above_valence_band_eV": 0.34, "below_conduction_band_eV": 4.88}, {"charges": "0/-1", "above_valence_band_eV": 2.45, "below_conduction_band_eV": 2.77}], "formation_energy_with_fermi_level_at_valence_band_top_eV": {"+1": 1.88, "0": 2.22, "-1": 4.67}, "formation_energy_with_fermi_level_in_mid_gap_eV": 2.06, "growth_for_these_energies": {"favours_the_defect": "most", "chemical_potentials_from_elements_at_0_K_eV": {"N": -1.03, "O": -3.95}, "in_equilibrium_with": ["the phases into which the crystal would decompose, in its place", "N₂ gas at 1000 K and 1 bar", "solid Ca₃(BO₃)₂ from the Materials Project", "solid BN from the Materials Project", "solid CaO from the Materials Project"]}, "unpaired_electrons": {"+1": 0, "0": 1, "-1": 0}, "capture_of_a_carrier": {"charge_before": 0, "captures": "electron", "zero_phonon_line_eV": 2.77, "relaxation_energy_eV": 1.17, "mean_phonon_energy_meV": 76, "huang_rhys_factor": 15.3, "classical_barrier_to_nonradiative_capture_eV": 0.55, "emission_peak_if_radiative_eV": 1.6, "emission_width_at_300_K_eV": 0.74}}, "ground_state": {"method": "r²SCAN", "program": "our DFT code", "energy_above_hull_meV_per_atom": 30, "magnetic_order": "none"}, "notes_on_the_results": {"notes": ["The perfect crystal gains by a distortion that a defect or a carrier set off in another calculation, so it is probably unstable at 0 K, and these numbers are for the undistorted form.", "Aligned by the mean electrostatic potential, HSE06's valence-band top lies 0.80 eV below r²SCAN's, and its conduction-band bottom 0.25 eV above r²SCAN's, whose gap is 4.17 eV with the supercell's settings. Unless it is said below, a deep level stays put while those edges move, so its depth changes by that edge's shift.", "At a charge of −1, it has 1 B at 1.40 Å, where O had 1 B at 1.38 Å. At a charge of 0, with one unpaired electron and 74% of the atoms' spin on one N, it has 1 B at 1.42 Å, where O had 1 B at 1.38 Å. At a charge of +1, it has 1 B at 1.38 Å, where O had 1 B at 1.38 Å, and lies 0.5 Å off the site.", "These energies put the crystal 30 meV per atom above its competing phases of other formulas, so it is taken as level with them, which narrows the chemical potentials' range or fixes them.", "At a charge of 0 the defect can capture an electron from the conduction-band bottom, which frees 2.77 eV. The atoms then move, by 3.0 amu^½ Å in mass-weighted distance, and give 1.17 eV to phonons, so the emission peaks at 1.60 eV. Of that relaxation, 0.50 eV is the correction for the cell's size, mostly for the ions' polarisation beyond it. The motion and its forces are only those within the cell. By the forces that set off that motion, the phonons' mean energy is 76 meV, and so the Huang–Rhys factor is 15. That makes the band 0.70 eV wide at half its height in the cold, and 0.74 eV at 300 K. The two states' parabolas cross 0.55 eV up, which is the classical barrier to capture without light. Any error in HSE06's gap passes into these energies. Stiff modes rule the phonons' mean energy, so the Huang–Rhys factor is a lower bound. In our tests in GaN, this method's emission peaks were 0.15 to 0.9 eV too low.", "N₂ and O₂ are taken as no richer than at 1000 K and 1 bar, and all else is at 0 K. With the Fermi level less than 0.55 eV below the conduction-band bottom its energy is below zero, so it would form until it had pushed the Fermi level back.", "The level (+1/0) lies inside r²SCAN's own valence band, and would leave the gap if it moved with that edge to HSE06's. By this method, the last hole at a charge of +1 is bound hardly more deeply, if at all, than one that traps itself in the perfect crystal, which gains 0.46 eV with its self-interaction avoided. So it may belong or pass to the host, and that charge may not be stable. Only the nearest neighbours are listed, so longer bonds may be left out. HSE06 often makes so wide a gap too narrow, by a few tenths of an eV or, in the widest, by over 2 eV, so levels may lie further from one edge or both than is given, and one just inside the true gap may be missed. The edges' error also passes into the formation energies of charged states, and of those with a shallow or localised carrier.", "The remaining notes are on the crystal's structure and ground state.", "Another structure of this formula, one from OQMD in space group C2/m, lies 27 meV per atom below the crystal."]}, "run_times": {"this_property": ["Our DFT code, r²SCAN single point (11 atoms, 108 k-points): 6 s on 4 vCPUs (AMD EPYC).", "Our DFT code, HSE06 single point with band energies (11 atoms, 50 k-points, bands at 1 k-point): 22 s on 16 vCPUs (AMD EPYC).", "Our DFT code, r²SCAN single point with band energies (11 atoms, 196 k-points, bands at 4 k-points): 11 s on 4 vCPUs (AMD EPYC).", "Our DFT code, r²SCAN DFPT Γ-point phonons, permittivity and Born charges with their ground state (11 atoms, 108 k-points, further k-points of its own for the field's response): 19 s on 16 vCPUs (AMD EPYC).", "pydefect, finite-size charge corrections, 10 runs: 2 to 3 s each on 4 vCPUs (AMD EPYC), summing to 22 s.", "Its runs, timed or not, include those on the perfect crystal, and any on an element, but not those behind its hull of competing phases."]}}